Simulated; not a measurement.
{"formula": "Na2Sn(OH)6", "space_group": "R-3", "property": "electronic permittivity and Born charges", "method": {"name": "HSE06 perturbation theory, with the ions held, on the structure from r²SCAN+rVV10", "program": "dft", "known_error": "In our tests of HSE06 on 19 crystals without moments, the electronic permittivity was typically 2% from the measured one, and at worst 35% too low, but no tested crystal was molecular or hydrogen-bonded."}, "notes": ["The indices and the reflectance, at normal incidence, hold well below the gap and above the vibrations, and the polarisability is by Clausius and Mossotti's relation. A single permittivity is a mean over directions, and the single index and the reflectance follow from the mean electronic permittivity. The principal indices are listed lowest first, and the birefringence is their spread.", "Tensors have x along a and y in the plane of a and b, and a Born tensor is that of the atom at its site's listed position, with a row for each direction of the field.", "The values leave out spin–orbit coupling.", "The remaining notes are on the crystal's structure and ground state.", "A real form can lie above another if it is made at high pressure or temperature. DFT can also misrank two forms, as r²SCAN puts rutile above anatase, and hcp Co above bcc.", "The gap in r²SCAN+rVV10 is typically 20 to 30% too narrow, by our tests."], "caution": "Some of these results are doubtful; see the notes after them.", "values": {"electronic_permittivity": 2.46, "refractive_index": 1.57, "principal_refractive_indices": [1.569, 1.569, 1.571], "birefringence": 0.002, "reflectance_below_the_gap": 0.049, "electronic_polarisability_Å3_per_formula_unit": 10.9, "electronic_permittivity_tensor": [[2.46, 0, 0], [0, 2.46, 0], [0, 0, 2.47]], "born_charges_e": [{"site": "Na", "mean": 1.07, "tensor": [[1.12, 0, 0], [0, 1.12, 0], [0, 0, 0.99]]}, {"site": "Sn", "mean": 3.7, "tensor": [[3.53, -0.02, 0], [0.02, 3.53, 0], [0, 0, 4.04]]}, {"site": "O", "mean": -1.38, "tensor": [[-1.24, -0.13, 0.15], [-0.14, -1.49, 0.34], [0.1, 0.27, -1.4]]}, {"site": "H", "mean": 0.4, "tensor": [[0.3, 0.06, 0.08], [0.06, 0.51, -0.01], [-0.02, 0, 0.4]]}]}, "measured": ["Measured: refractive index 1.582 (at 589 nm, greatest principal value).", "Measured: refractive index 1.568 (hexagonal, single crystal, at 589 nm, in the basal plane)."], "structure": {"cell": {"a": 5.875, "c": 13.922}, "sites": [["Na", "6c", 0, 0, 0.333], ["Sn", "3a", 0, 0, 0], ["O", "18f", 0.0373, 0.3724, 0.7479], ["H", "18f", 0.0937, 0.7057, 0.519]], "relaxed_in": "r²SCAN+rVV10", "starting_structure": "a calculated one from the Materials Project"}, "ground_state": {"method": "r²SCAN+rVV10", "program": "dft", "energy_above_hull_meV_per_atom": 8, "magnetic_order": "none"}, "notes_on_the_results": {"notes": ["The structure's stability wasn't tested in HSE06. In r²SCAN+rVV10 a vibration at Γ is imaginary, at 62i cm⁻¹.", "The remaining notes are on the crystal's structure and ground state.", "The crystal's relaxation moved far from the starting structure.", "The crystal lies 8 meV per atom above another structure of this formula, one from OQMD in space group P-3."]}, "run_times": {"this_property": ["HSE06 single point (15 atoms, 3×3×3 k-mesh): 11 s on 16 vCPUs (Intel Xeon).", "HSE06 DFPT permittivity and Born charges with their ground state (15 atoms, 3×3×3 k-mesh, further k-points of its own for the field's response): 35 s on 16 vCPUs (Intel Xeon).", "Together these used 12 vCPU-minutes."]}}